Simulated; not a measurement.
{"property": "capture of carriers at a defect's level", "host": "monoclinic HfO₂", "formula": "HfO2", "space_group": "P2_1/c", "defect": "Si on a site of Hf next to Y on a site of Hf", "symbol": "Si_Hf–Y_Hf", "level": "(0/-1)", "method": "Every value is calculated by DFT, and not measured, in our plane-wave PAW DFT code. Each is under its method's name: the screened hybrid HSE06; DD-r²SCAN, which is r²SCAN with a share of 1/ε∞ = 0.22 of unscreened exact exchange; the middle-range hybrid HISS; or plain r²SCAN, whose gap is too narrow. The cell has 144 sites, on r²SCAN's lattice, with one mean-value k-point and smooth cutoffs centred on 510 eV (HSE06 and HISS) and 540 eV (DD-r²SCAN and r²SCAN). Each charge's start came from a search of many sites, shapes and spins in r²SCAN and HSE06, on an earlier build. HSE06 relaxed those starts. To find two states that a downhill path joins, one charge's structure is then given the other charge and relaxed. Each method relaxed both states at those spins, and followed each along the line through the minima, with closed shells kept unpolarised. Lower electronic states were searched for at both minima's structures, and not at the other points. The points take a looser SCF tolerance than the default, which moved a test's energy by under 0.2 meV. Where the carrier leaves its orbital on the defect, the difference of the two curves is extended as a straight line. Levels have Kumagai and Oba's correction (Phys. Rev. B 89, 195205), and count from that method's own band edges. The ions beyond the cell are added, as a second vibration that a point charge displaces, to the relaxation energies, Huang–Rhys factors, light, barriers and cross-sections. Cross-sections follow Alkauskas, Yan and Van de Walle (Phys. Rev. B 90, 075202), on each method's anharmonic curves. All take HSE06's electron–phonon coupling with the bands within 26 meV of the edge, uncorrected for the cell's charge, and a point charge's Sommerfeld factor at HSE06's harmonic mean mass. That analysis is by our own code. There is no spin–orbit coupling, dispersion term, vibrational entropy or narrowing of the gap by vibrations.", "lab_check": {"result": "This kind missed most of the marks that were set before it was compared with measurements. Only its levels passed. The figures are HSE06's, mostly for Si, Ge and GaN, and no gate oxide or silicon nitride was checked.", "levels": "Passed in HSE06 and DD-r²SCAN, and missed in the other two. 55 of 57 were found, and missed by 0.13 eV on average (10% of the gap), and by up to 0.67. DD-r²SCAN's missed by 0.13, HISS's by 0.18 and r²SCAN's by 0.28. Differences within a host missed by 0.14 eV, which is 90% of their mean size, though those over 0.2 eV had the right sign in 93% of pairs. The only three in oxides (Ga₂O₃ and ZnO) were all about 0.4 eV too shallow (34 to 71% of their depth). HSE06's gaps of GaN and AlN are 8% too narrow, and the other hybrids' 5 to 16% too wide. Oxides' gaps may be further off.", "relaxation_energies": "Missed. 20 were too large by 0.17 eV on average (53% of the measured mean), as an offset and not a factor, and the other hybrids' were larger still. In GaN about 0.07 eV of that comes from how the measured ones are defined. Changes within a host were good to 28%, and those over 0.1 eV had the right sign in 96% of pairs. Ten phonon energies were 37% too low, largely as they leave out the ions beyond the cell.", "light": "Missed. All 16 energies were too low, by 0.45 eV on average (17%; DD-r²SCAN's missed by 12% and HISS's by 11%) and by up to 1.3 in ZnO, though changes over 0.2 eV within a host all had the right sign. Ten widths in GaN were within 11% on average, but their order was unreliable.", "cross_sections": "Missed badly. 30 of 44 got a value. The 16 that release under three times their relaxation energy were off by a median factor of 10, and by up to 10⁵. The other 14 were off by a median factor of about 6,000, and by up to 10¹⁰ or more, nearly all too low, as were all 7 at attractive centres.", "barriers": "Missed. The cross-sections' own had a value for only 11, which missed by 0.02 eV on average, or as much as their size. Of the 16 classical barriers on the curves, 8 were under 0.1 eV, and the rest were 0.12 to 2.3 eV. So a high barrier or a small cross-section here doesn't show that the real capture is slow."}, "known_error": "A random sample, of 69 levels of 25 defects, was repeated in HSE06 in a cell about twice as large, at one k-point. In gaps over 2 eV the levels moved by 0.3% of the gap on average, the relaxation energies by 1.5% of their mean and the barriers by 5% of theirs. In narrower gaps those were 1.3%, 7% and 27%, the last mostly in a few cases. Cross-sections typically moved under twofold, but at worst by over 10⁵ (in Ge). By the later, fuller set of those repeats, about one in nine distances between the minima, and one in seven Huang–Rhys factors, moved by 10% or more. Searching 26 crossings in all coordinates changed their barriers by about 20% of their mean, and lowered 5 by over 0.1 eV. In a small cell, VASP's HSE06 repeated 172 sums of the two relaxation energies to 0.3% of their mean in the wider gaps, and to 0.5% in the narrower. In one more it ended in another electronic state, and was 55% higher. A barrier that rests on an extended curve is rough. Searching 61 defects again, with three times the random moves, found a lower state at 7 of their 183 stable charges (4%).", "definitions": "Q is the mass-weighted distance along the straight line from the higher charge's minimum (x = 0) to the lower's (x = 1). A charge's relaxation energy is its energy at the other's structure above its own minimum. Its phonon energy is from the cell's curvature along Q about that minimum, and its Huang–Rhys factor counts the phonons in its relaxation. A barrier on the curves is the least classical energy at which the two states meet, with the carrier at its band's edge. Tunnelling or a crossing off the line can make a real activation energy far lower, and a repulsive centre's field adds to it. Marcus's is (released − λ)²/4λ, for the mean relaxation energy λ, where the two are within twofold. A capture is inverted if it releases more than the final charge's relaxation energy. Light's energies are vertical ones, between the level and that band's edge. They're given where they lie in the gap and both charges keep the carrier on the defect, and don't show that it glows. A width is at half height, for a Gaussian. It takes one vibration along the line for all those in the cell, and so is narrower than they would give wherever soft and stiff ones both take part. A cross-section is for direct capture by many phonons alone, into one final structure, and is the coefficient over √(3kT/m), with the density-of-states mass. It leaves out capture through excited or hydrogen-like states, other vibrations, Auger capture and light, so a real one can be far larger. The carrier is taken to be in its band, though many oxides trap holes by themselves. A host's atom between the sites, with an empty site beside it, has sometimes just swung aside by about 1 Å, with its bonds whole. A small v is a vacancy.", "notes_with_values_in_HSE06_unless_they_name_another_method": ["In this host HSE06 traps a hole with no defect, about 0.11 eV from its band's edge. So a defect binds one only by as much as its level is deeper than that.", "Some of these results are doubtful; see the notes after them."], "band_gap_eV": {"HSE06": 5.72, "DD-r²SCAN": 6.58, "HISS": 6.58, "r²SCAN": 4.59}, "level_above_valence_band_eV": {"HSE06": 1.12, "DD-r²SCAN": 1.56, "HISS": 1.55, "r²SCAN": 0.47}, "distance_between_the_minima_u½Å": {"HSE06": 3.34, "DD-r²SCAN": 3.34, "HISS": 3.39, "r²SCAN": 3.0}, "longest_move_of_an_atom_Å": {"HSE06": 0.32, "DD-r²SCAN": 0.32, "HISS": 0.33, "r²SCAN": 0.28}, "part_of_each_relaxation_energy_from_ions_beyond_the_cell_eV": 0.28, "states": [{"charge": 0, "net_spin_μB": 1, "structure_in_HSE06": "One Y lies on a 7-fold site of Hf, with 7 O at 2.14 to 2.77 Å. One Si lies 0.45 Å from a 7-fold site of Hf, with 5 O at 1.67 to 1.84 Å. Those two atoms are 3.99 Å apart.", "relaxation_is_a_rough_one_from_an_extended_curve_in": "HSE06, DD-r²SCAN, HISS and r²SCAN", "relaxation_energy_eV": {"HSE06": 1.27, "DD-r²SCAN": 1.35, "HISS": 1.47, "r²SCAN": 1.05}, "phonon_energy_meV": {"HSE06": 31, "DD-r²SCAN": 32, "HISS": 33, "r²SCAN": 28}, "Huang_Rhys_factor": {"HSE06": 36.0, "DD-r²SCAN": 37.0, "HISS": 39.0, "r²SCAN": 31.0}}, {"charge": -1, "net_spin_μB": 0, "structure_in_HSE06": "One Y lies on a 7-fold site of Hf, with 7 O at 2.15 to 2.40 Å. One Si lies 0.39 Å from a 7-fold site of Hf, with 5 O at 1.68 to 1.95 Å. Those two atoms are 3.74 Å apart.", "relaxation_energy_eV": {"HSE06": 1.77, "DD-r²SCAN": 1.82, "HISS": 1.96, "r²SCAN": 1.46}, "phonon_energy_meV": {"HSE06": 33, "DD-r²SCAN": 34, "HISS": 34, "r²SCAN": 33}, "Huang_Rhys_factor": {"HSE06": 48.0, "DD-r²SCAN": 49.0, "HISS": 52.0, "r²SCAN": 39.0}}], "electron_capture": {"reaction": "Si_Hf–Y_Hf(0) + e⁻ → Si_Hf–Y_Hf(-1)", "centre": "neutral", "energy_released_eV": {"HSE06": 4.6, "DD-r²SCAN": 5.02, "HISS": 5.03, "r²SCAN": 4.11}, "barrier_rests_on_an_extended_curve_in": "r²SCAN", "Marcus's_barrier_eV": {"HSE06": 1.55, "DD-r²SCAN": 1.85, "HISS": 1.6, "r²SCAN": 1.63}, "emitted_light_eV": {"HSE06": 2.83, "DD-r²SCAN": 3.2, "HISS": 3.06, "r²SCAN": 2.66}, "its_width_at_0_K_eV": {"HSE06": 0.67, "DD-r²SCAN": 0.68, "HISS": 0.71, "r²SCAN": 0.63}, "direct_multiphonon_cross_section_at_300_K_cm²": {"HSE06": "under 1e-24", "DD-r²SCAN": "under 1e-24", "HISS": "under 1e-24", "r²SCAN": "under 1e-24"}, "in_HSE06": {"coupling_eV_per_u½Å": 0.019, "coupling_taken_at": "Si_Hf–Y_Hf(0)", "Sommerfeld_factor_at_300_K": 1.0}}, "hole_capture": {"reaction": "Si_Hf–Y_Hf(-1) + h⁺ → Si_Hf–Y_Hf(0)", "centre": "attractive", "energy_released_eV": {"HSE06": 1.12, "DD-r²SCAN": 1.56, "HISS": 1.55, "r²SCAN": 0.47}, "barrier_rests_on_an_extended_curve_in": "HSE06, DD-r²SCAN, HISS and r²SCAN", "barrier_on_the_curves_eV": {"HSE06": 0.01, "DD-r²SCAN": 0.01, "HISS": 0.0, "r²SCAN": 0.09}, "Marcus's_barrier_eV": {"HSE06": 0.03, "DD-r²SCAN": 0.0, "HISS": 0.0, "r²SCAN": 0.12}, "absorbed_light_that_frees_the_carrier_eV": {"HSE06": 2.89, "DD-r²SCAN": 3.38, "HISS": 3.51, "r²SCAN": 1.93}, "doubts_on_the_cross_section": "The coupling along the line is very weak, as it is where symmetry forbids it, so other vibrations, or a band just past the edge, may carry the capture. An attractive centre often captures much faster through its hydrogen-like states.", "direct_multiphonon_cross_section_at_300_K_cm²": {"HSE06": 1.1e-15, "DD-r²SCAN": 1e-15, "HISS": 1.3e-15, "r²SCAN": 4.2e-17}, "its_range_among_the_hybrids_in_decades": 0.1, "in_HSE06": {"coupling_eV_per_u½Å": 0.0015, "coupling_taken_at": "Si_Hf–Y_Hf(0)", "Sommerfeld_factor_at_300_K": 15.0, "coefficient_at_300_K_cm³_per_s": 7.2e-09, "cross_section_cm²": {"150 K": 2.5e-15, "450 K": 6.4e-16}, "its_activation_energy_near_300_K_eV": -0.03}}, "agreement_between_methods": {"the_level_lies": {"in the gap's lower half": "HSE06, DD-r²SCAN, HISS and r²SCAN"}, "the_lower_barrier_on_the_curves_is": {"the hole's": "HSE06, DD-r²SCAN, HISS and r²SCAN"}, "the_electron's_capture_is": {"inverted": "HSE06, DD-r²SCAN, HISS and r²SCAN"}, "the_hole's_capture_is": {"not inverted": "HSE06 and r²SCAN", "inverted": "DD-r²SCAN and HISS"}, "range_of_λ_among_the_hybrids_as_percent_of_its_mean": 12}, "atoms_in_HSE06": {"orbital_that_takes_the_carrier": "By Löwdin's projections at x = 0.5 and one k-point, which can make like atoms differ, it has 46% on O13 (mostly p) and 34% on O2 (mostly p), and 7% on the half of the atoms that is furthest from the defect.", "bonds_and_near_distances_that_change_most_Å_from_0_to_-1": ["O2–O13 2.13 → 2.54", "Y1–O2 2.769 → 2.375", "O3–Si1 1.786 → 1.948", "O13–Hf2 2.114 → 2.021", "Hf3–O5 2.498 → 2.587", "O9–Y1 2.276 → 2.361", "O14–Hf1 2.092 → 2.175"], "columns": "atom | place at x = 0, in Å from the defect's middle | move to x = 1, in Å | moments at x = 0 and 1, in μB | Bader charges likewise", "nearest_atoms": ["Y1 | 1.34 -1.45 -0.29 | -0.09 0.06 0.00 | 0.01 0.00 | 2.27 2.27", "Si1 | -1.34 1.45 0.29 | 0.08 -0.12 -0.05 | 0.01 0.00 | 3.28 3.25", "O1 | 0.15 2.20 0.37 | 0.01 0.03 0.04 | 0.01 0.00 | -1.53 -1.52", "O2 | -0.99 0.02 -0.63 | 0.31 -0.05 0.02 | 0.44 0.00 | -1.24 -1.55", "O3 | -2.43 2.49 1.25 | 0.00 0.01 0.01 | 0.00 0.00 | -1.52 -1.48", "O4 | -0.84 0.53 1.79 | 0.01 0.00 0.03 | 0.02 0.00 | -1.48 -1.48", "O5 | -2.11 2.33 -1.12 | 0.02 -0.10 0.02 | 0.00 0.00 | -1.51 -1.52", "O6 | 0.16 -3.08 0.43 | 0.01 -0.02 0.00 | 0.00 0.00 | -1.37 -1.37", "O7 | 2.07 0.06 1.14 | 0.02 0.01 0.01 | 0.00 0.00 | -1.42 -1.42", "O8 | 0.54 -2.14 -2.24 | -0.02 0.00 0.00 | 0.00 0.00 | -1.38 -1.38", "O9 | 2.97 -2.64 -1.35 | 0.00 0.02 0.00 | 0.00 0.00 | -1.41 -1.42", "O10 | 2.52 0.11 -1.55 | 0.01 0.01 0.00 | 0.00 0.00 | -1.41 -1.41", "O11 | 2.54 -2.58 1.35 | -0.01 0.00 0.01 | 0.00 0.00 | -1.41 -1.41", "O13 | -2.82 -0.15 -1.70 | -0.11 -0.06 -0.08 | 0.47 0.00 | -1.06 -1.35", "Hf1 | -1.14 -1.08 -2.58 | -0.03 0.08 0.08 | -0.01 0.00 | 2.76 2.76", "Hf2 | -3.29 1.50 -2.94 | -0.02 -0.07 0.02 | 0.01 0.00 | 2.77 2.76", "Hf3 | -1.04 4.11 -2.51 | 0.01 -0.01 -0.02 | 0.00 0.00 | 2.76 2.75", "O14 | -1.76 -2.54 -3.94 | -0.01 0.01 0.02 | 0.00 0.00 | -1.40 -1.41", "O15 | -4.51 -2.21 -2.19 | -0.07 -0.07 0.01 | 0.01 0.00 | -1.35 -1.35"]}, "curves_in_HSE06": {"columns": "x | Q in u½Å | the cell's energy in eV above its own minimum, of Si_Hf–Y_Hf(0) | of Si_Hf–Y_Hf(-1). Brackets mark a point that the curve leaves out, as one charge's electrons are changing their state there or before it, and a dash one that wasn't obtained.", "points": ["-1.22 | -4.08 | 2.635 | (7.996)", "-0.94 | -3.14 | 1.435 | 6.141", "-0.65 | -2.18 | 0.631 | 4.316", "-0.35 | -1.18 | 0.170 | 2.801", "0.00 | 0.00 | 0.000 | 1.485", "0.25 | 0.84 | 0.073 | 0.824", "0.50 | 1.67 | 0.273 | 0.364", "0.75 | 2.51 | 0.568 | 0.091", "1.00 | 3.34 | (0.906) | 0.000", "1.31 | 4.38 | (1.114) | 0.145", "1.63 | 5.44 | – | 0.617", "1.93 | 6.44 | – | 1.429", "2.22 | 7.42 | – | 2.641"]}, "host_crystal": {"primitive_cell_Å": ["5.1136 0.0000 -0.0068", "0.0000 5.1816 0.0000", "-0.8647 0.0000 5.2237"], "supercell_matrix": [[-1, 2, -1], [1, 2, 1], [2, -1, -1]], "nearest_image_Å": 12.4, "means_over_directions_in_r²SCAN": {"optical_permittivity": 4.55, "static_permittivity": 17.6, "mean_longitudinal_optical_phonon_meV": 83}, "masses_of_one_band_and_valley_in_HSE06": {"electron": {"density_of_states": 1.6, "harmonic_mean": 1.3}, "hole": {"density_of_states": 3.1, "harmonic_mean": 2.7}}}, "notes_on_the_results": {"notes_with_values_in_HSE06_unless_they_name_another_method": ["The search for starts, in HSE06 or r²SCAN, met a state well under its own lowest Si_Hf–Y_Hf(0), at this charge or another, in which the host had rearranged further or another defect had formed. That state wasn't taken as a start.", "This Si_Hf–Y_Hf(-1) lies 0.13 eV above the lowest that was found at that charge, and so is metastable. The level between the two charges' lowest states is at 1.00 eV from the valence band's edge."]}, "run_times": ["HSE06 relaxation and search for lower electronic states in our DFT code, 4 runs (144 atoms): 29 to 49 s each on one H100.", "HSE06 in our DFT code: both charges' relaxations, the points of both curves, and the searches for lower electronic states (144 atoms): 247 s on one H100.", "HSE06 relaxation of the perfect supercell, and band edges in the primitive cell, in our DFT code (144 atoms): 19 s on one H200.", "HSE06 electron–phonon couplings with the band edges in our DFT code (144 atoms): 154 s on one H100.", "DD-r²SCAN in our DFT code: both charges' relaxations, the points of both curves, and the searches for lower electronic states (144 atoms): 277 s on one H100.", "DD-r²SCAN relaxation of the perfect supercell, and band edges in the primitive cell, in our DFT code (144 atoms): 17 s on one H200.", "HISS in our DFT code: both charges' relaxations, the points of both curves, and the searches for lower electronic states (144 atoms): 333 s on one H100.", "HISS relaxation of the perfect supercell, and band edges in the primitive cell, in our DFT code (144 atoms): 49 s on one H200.", "r²SCAN in our DFT code: both charges' relaxations, the points of both curves, and the searches for lower electronic states (144 atoms): 1,280 s on 32 vCPUs (AMD EPYC 9755).", "r²SCAN relaxation of the perfect supercell, and band edges in the primitive cell, in our DFT code (144 atoms): 20 s on 32 vCPUs (AMD EPYC)."]}